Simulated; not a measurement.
{"formula": "FeO", "space_group": "P2_1/m", "property": "the elastic constants, and the bulk, shear and Young's moduli", "method": {"name": "small strains, starting from the crystal as relaxed in r²SCAN", "program": "VASP 6.6.1", "run_in": "r²SCAN", "as_run": ["VASP strained the relaxed crystal, in r²SCAN."], "in_general": "The cell is strained slightly along each independent direction, its atoms are relaxed, and the elastic constants are read from the stresses, in the ground state's own method and magnetic order. The moduli are Hill's means for a dense polycrystal at 0 K. They say how a perfect crystal gives at first, and nothing of when it yields or breaks. Our DFT code, VASP or ABINIT gives the forces and stresses, and our own scripts fit the constants to them. Outside our DFT code they also relax the atoms, and they correct VASP's stress for its cutoff.", "caveats": ["The ground state's runs didn't search the filling of the open d or f shell, so a state of lower energy, perhaps with a gap, may have been missed.", "Real wüstite lacks some of its Fe. This is ideal FeO, starting from the slightly rhombohedral cell that was measured at 10 K."]}, "notes": ["VASP strained the relaxed crystal, in r²SCAN."], "caution": "Some of these results are doubtful; see the notes after them.", "structure": {"cell": {"a": 3.018, "b": 2.933, "c": 4.351, "beta": 96.57}, "sites": [["Fe", "2e", 0.1986, 0.25, 0.2145], ["O", "2e", 0.2871, 0.25, 0.7277]], "relaxed_in": "r²SCAN", "starting_structure": "a measured one from the Crystallography Open Database"}, "values": {"bulk_modulus_in_GPa": null, "shear_modulus_in_GPa": null, "Young's_modulus_in_GPa": null}, "notes_on_the_results": {"notes": ["Stiffness: no reliable result. A strained cell lies 3.5 meV per atom lower than it would if its stress were linear in the strain, so the stresses give no reliable elastic constants. That can happen where a strain lets an open shell's orbitals or spins settle into another state, or where the crystal is near an instability.", "A linear fit to the stresses all the same gives, in GPa, C₁₁ = 342, C₁₂ = 156, C₁₃ = 146, C₂₂ = 338, C₂₃ = 124, C₃₃ = 285, C₄₄ = −71.7, C₅₅ = 77.6, C₆₆ = 53.1, C₁₅ = −1.8, C₂₅ = −10.8, C₃₅ = −3.6, C₄₆ = 73.2 (atoms relaxed under strains of about 2%, x along a and y in the plane of a and b). By those the crystal would be mechanically unstable. These numbers may be far off, and don't count as results."]}, "run_times": {"this_calculation": ["The learned potential PET-OMat, finite-difference Hessian to precondition DFT's relaxation, 9 runs (8 atoms): 11 to 14 s each on 4 vCPUs (AMD EPYC), summing to 1.9 min.", "VASP, r²SCAN relaxation in a fixed cell for the elastic constants, 9 runs (8 atoms, 4,048 k-points, spin-polarised): from 65 min (2 steps) to 7.4 h (5 steps) on 32 vCPUs, summing to 35 h.", "VASP, r²SCAN single point for the elastic constants (8 atoms, 4,048 k-points, spin-polarised): 42 min on 32 vCPUs (Intel Xeon).", "Together these used 1137 vCPU-hours."]}}